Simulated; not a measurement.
{"material": "amorphous SiO₂/largely crystalline HfO₂ with an oxide layer of 75% Ge and 25% Zr", "family": "dipole layers between amorphous silica and largely crystalline hafnia", "design": {"dopant": "Zr", "codopant": "Ge", "share": 75}, "added_cations_1e14_per_cm2": {"Ge": 5.44, "Zr": 1.81}, "method": "Learned potentials made this structure. NEP89 quenched the two films, and PET-MAD relaxed them, and then, with every mass set to 25 u, melted the middle of the stack at 5000 K, held it at 3200 K for 4.5 ps, cooled it to 1400 K in 9 ps and then to 100 K, and relaxed it. r²SCAN at 500 eV (PAW, Γ point, dipole correction) then relaxed it for up to 12 steps, towards 0.12 eV/Å. Atoms tagged 0 stayed where the potentials put them, and those tagged 2 moved as one body. The undoped stacks' and crystalline oxides' values were calculated beforehand in the DFT code, with the same PAW files. A threshold shift is the vacuum step of a blank, which is the same stack with a layer of HfO₂, less this stack's.", "check_against_measurements": "This method missed its check: for six elements, differences between mean shifts were 0.32 V off, where 0.25 was allowed and predicting no change gives 0.44. That supports a large change's direction, and not its size. The other quantities are unchecked. No measured shift was compared for Ge. No measured shift was compared for Zr.", "limits": "There is no silicon channel, gate metal or fixed charge, and the layer was put at the interface by hand. The potentials have no explicit long-range electrostatics. PET-MAD's energies favour large dipoles more than r²SCAN's do, so it probably exaggerates differences between layers. The slab's free faces can set its gap. The melt's height is fixed by an assumed volume for each oxide, which the added thickness mostly repeats.", "note": "This is one small glass. Its step scatters from glass to glass by 0.6 to 1.2 V, depending on the layer, so only the mean of many is a prediction. A state's shares are as the DFT code divides it among the atoms, and another division would give other shares.", "zero_of_the_shifts": "The blank only adds HfO₂ to HfO₂, which should shift nothing, yet its vacuum step lies 0.26 ± 0.05 V from that of the stack with no layer, for an unknown cause. So the zero of these shifts is unsure by about that much, and those from the blank were mostly more negative than the measured ones. This layer's mean shift is negative from the blank and positive from the stack with no layer, so the calculation doesn't show which way it moves a threshold.", "threshold_shift_of_all_cells_V": {"mean": -0.076, "standard_error": 0.07, "cells": 124, "mean_from_the_stack_with_no_layer": 0.179}, "r2SCAN": {"vacuum_step_hafnia_less_silica_eV": -1.687, "slab_gap_eV": 4.297, "highest_filled_state_shares": {"Si": 0.0, "O": 0.95, "Hf": 0.04, "Ge": 0.0, "Zr": 0.0}, "lowest_empty_state_shares": {"Si": 0.01, "O": 0.55, "Hf": 0.24, "Ge": 0.19, "Zr": 0.01}, "threshold_shift_V": 0.439, "largest_force_left_eV_per_angstrom": 0.09, "dopants": {"Ge": {"effective_coordination_number": 4.27, "oxygen_bond_angstrom": 1.786, "share_of_its_oxygens_on_Si": 0.29, "share_of_its_oxygens_on_Hf": 0.58}, "Zr": {"effective_coordination_number": 4.79, "oxygen_bond_angstrom": 2.058, "share_of_its_oxygens_on_Si": 0.5, "share_of_its_oxygens_on_Hf": 0.4}}, "Si_O_Si_bridges": 42, "oxygens_on_one_Si": 12, "O_O_bonds": 0}, "structure_from_the_learned_potentials": {"cell_angstrom": [10.5, 10.5, 29.0], "elements": "Si O O O O O O Si O Si O O Si O Si Si O O O O O O O Si O Si Si Si O Si O O Si O Si O O O Si Si O O O O O O Si Si O O O O O O Si Si O O O O O Si Si O O O O Si O Si O Si Hf O O Hf O O Hf Hf Hf O O Hf O O Hf O O O O O O Hf Hf O O Hf O O O O O O O O Hf O O Hf O O Hf Hf O O Hf O O O O O O Hf O Hf O O O Hf O O O Hf Hf Hf Hf O O O O O Hf Hf O O O Ge Ge O O O O O O O O Ge Ge Zr Zr Ge O O O O Ge O", "tags": "111010101010111010011001010101100011111010010110000111001101001101000001211112221112221121212212111211121112221221221211222121111212212121212222111111111111111111111111", "positions_angstrom": [[7.803, 4.701, 11.993], [3.257, 9.695, 10.508], [10.242, 2.032, 12.119], [4.388, 4.452, 6.075], [2.67, 7.364, 11.698], [7.135, 4.186, 6.008], [2.024, 1.218, 11.548], [8.097, 5.47, 6.383], [6.537, 1.785, 15.217], [2.338, 1.19, 5.819], [6.517, 1.235, 9.815], [5.652, 2.505, 7.452], [5.858, 7.732, 9.662], [7.242, 6.902, 9.588], [10.353, 4.551, 13.434], [0.326, 8.301, 8.444], [7.683, 8.703, 14.125], [5.387, 7.601, 8.053], [7.51, 8.94, 6.986], [8.853, 9.232, 11.897], [4.019, 5.682, 13.169], [2.685, 3.723, 7.787], [7.8, 0.941, 7.577], [0.61, 1.602, 10.834], [9.202, 10.196, 5.431], [6.078, 0.2, 11.001], [0.176, 9.542, 5.762], [4.152, 6.994, 12.207], [9.549, 5.746, 5.682], [3.36, 0.784, 10.772], [9.422, 4.575, 12.138], [5.148, 8.707, 5.791], [6.307, 1.23, 8.224], [0.181, 9.492, 7.376], [2.147, 8.561, 10.769], [7.502, 6.133, 12.722], [9.659, 8.436, 9.549], [4.978, 6.933, 10.802], [7.318, 5.362, 9.08], [5.132, 10.328, 6.047], [0.842, 9.049, 11.579], [1.743, 5.409, 5.847], [5.978, 4.854, 8.289], [1.4, 4.55, 12.938], [0.517, 6.892, 7.654], [3.47, 1.723, 9.446], [4.785, 8.3, 14.837], [0.481, 6.482, 6.08], [0.49, 7.967, 5.294], [2.345, 2.781, 5.362], [3.814, 0.568, 5.502], [6.053, 9.237, 10.263], [1.721, 8.234, 9.26], [3.868, 3.178, 13.876], [2.765, 4.144, 6.217], [6.256, 7.944, 6.722], [7.544, 4.494, 10.409], [4.757, 8.126, 13.225], [8.501, 5.274, 7.959], [4.722, 0.878, 11.589], [6.557, 0.323, 5.384], [7.849, 10.387, 6.315], [8.078, 9.906, 13.136], [10.245, 0.391, 10.175], [1.267, 0.123, 5.19], [1.005, 2.558, 9.567], [5.297, 0.058, 7.673], [2.272, 2.344, 8.532], [1.971, 1.234, 7.403], [5.749, 4.013, 6.898], [7.004, 6.656, 6.103], [9.973, 9.417, 10.8], [10.012, 2.224, 23.375], [4.124, 6.228, 17.543], [8.125, 10.154, 17.015], [0.658, 5.689, 19.706], [9.444, 9.185, 19.007], [3.614, 3.972, 23.802], [2.172, 7.471, 22.28], [4.763, 5.721, 23.368], [0.267, 5.908, 16.372], [4.559, 3.915, 19.048], [2.146, 2.308, 18.804], [10.01, 5.723, 23.384], [6.012, 5.722, 21.783], [6.054, 0.471, 23.749], [6.324, 0.314, 16.452], [7.023, 4.044, 20.118], [8.862, 7.474, 23.81], [1.33, 7.496, 17.309], [8.866, 0.48, 23.81], [1.79, 4.061, 20.315], [8.863, 3.972, 23.805], [4.761, 9.218, 23.374], [8.858, 0.797, 18.466], [0.762, 9.216, 21.798], [10.408, 0.922, 19.763], [8.436, 4.309, 18.417], [9.353, 6.212, 18.967], [0.805, 3.974, 23.748], [7.064, 7.476, 20.045], [1.464, 5.006, 17.957], [4.752, 0.432, 19.934], [3.29, 9.22, 21.986], [7.412, 0.666, 20.049], [10.127, 1.773, 17.177], [3.078, 3.88, 17.494], [8.541, 2.224, 21.986], [0.806, 0.473, 23.748], [7.427, 7.473, 22.276], [4.744, 4.166, 16.216], [3.614, 7.471, 23.8], [10.013, 9.222, 23.385], [6.024, 2.099, 19.575], [8.54, 9.225, 21.999], [3.286, 5.722, 21.985], [3.288, 0.629, 18.451], [0.769, 2.222, 21.792], [7.575, 2.417, 18.149], [4.421, 7.204, 20.084], [0.76, 5.726, 21.796], [3.293, 2.22, 21.991], [6.055, 3.978, 23.748], [5.355, 8.902, 19.778], [3.615, 0.469, 23.804], [5.536, 5.636, 19.716], [9.936, 3.682, 19.624], [5.205, 9.769, 15.265], [2.239, 0.159, 20.18], [7.428, 0.474, 22.282], [1.521, 7.493, 20.075], [8.539, 5.724, 21.995], [6.054, 7.468, 23.744], [8.118, 7.939, 18.187], [7.425, 3.974, 22.276], [0.884, 9.363, 19.526], [4.761, 2.221, 23.381], [6.29, 8.854, 18.02], [6.015, 2.228, 21.798], [6.736, 5.729, 17.946], [0.804, 7.474, 23.758], [6.015, 9.217, 21.791], [2.176, 3.971, 22.276], [2.177, 0.47, 22.277], [1.504, 10.315, 17.603], [5.876, 7.219, 15.515], [9.505, 4.516, 16.835], [1.102, 1.198, 16.494], [0.769, 2.513, 19.929], [5.135, 1.337, 17.731], [8.884, 0.501, 14.009], [2.136, 4.932, 15.552], [0.959, 0.884, 14.767], [6.947, 3.583, 12.781], [6.895, 5.025, 15.279], [3.357, 7.951, 15.525], [10.024, 3.273, 14.411], [3.068, 7.688, 17.245], [2.837, 4.562, 13.937], [7.939, 6.773, 14.556], [5.819, 3.358, 14.392], [5.649, 5.671, 16.48], [3.626, 9.023, 18.291], [6.909, 0.198, 12.368], [8.933, 7.178, 16.439], [9.999, 5.874, 14.385], [10.176, 1.633, 13.832], [2.702, 2.022, 16.565]]}, "structure_after_r2SCAN": {"cell_angstrom": [10.5, 10.5, 29.0], "elements": "Si O O O O O O Si O Si O O Si O Si Si O O O O O O O Si O Si Si Si O Si O O Si O Si O O O Si Si O O O O O O Si Si O O O O O O Si Si O O O O O Si Si O O O O Si O Si O Si Hf O O Hf O O Hf Hf Hf O O Hf O O Hf O O O O O O Hf Hf O O Hf O O O O O O O O Hf O O Hf O O Hf Hf O O Hf O O O O O O Hf O Hf O O O Hf O O O Hf Hf Hf Hf O O O O O Hf Hf O O O Ge Ge O O O O O O O O Ge Ge Zr Zr Ge O O O O Ge O", "tags": "111010101010111010011001010101100011111010010110000111001101001101000001211112221112221121212212111211121112221221221211222121111212212121212222111111111111111111111111", "positions_angstrom": [[7.908, 4.878, 11.934], [3.25, 9.701, 10.55], [10.214, 2.206, 11.999], [4.388, 4.452, 6.075], [2.698, 7.33, 11.636], [7.135, 4.186, 6.008], [1.986, 1.236, 11.539], [8.097, 5.47, 6.383], [6.656, 1.963, 15.08], [2.338, 1.19, 5.819], [6.493, 1.302, 9.807], [5.652, 2.505, 7.452], [5.895, 7.785, 9.634], [7.276, 6.955, 9.53], [10.452, 4.766, 13.304], [0.326, 8.301, 8.444], [7.634, 8.952, 14.151], [5.387, 7.601, 8.053], [7.51, 8.94, 6.986], [8.878, 9.247, 11.939], [4.163, 5.807, 13.153], [2.685, 3.723, 7.787], [7.8, 0.941, 7.577], [0.591, 1.631, 10.789], [9.202, 10.196, 5.431], [6.076, 0.258, 10.981], [0.176, 9.542, 5.762], [4.205, 7.083, 12.146], [9.549, 5.746, 5.682], [3.339, 0.793, 10.794], [9.534, 4.81, 11.997], [5.148, 8.707, 5.791], [6.307, 1.23, 8.224], [0.181, 9.492, 7.376], [2.15, 8.553, 10.759], [7.592, 6.331, 12.62], [9.67, 8.426, 9.564], [5.036, 6.971, 10.761], [7.314, 5.4, 9.056], [5.132, 10.328, 6.047], [0.85, 9.006, 11.59], [1.743, 5.409, 5.847], [5.978, 4.854, 8.289], [1.505, 4.679, 12.833], [0.517, 6.892, 7.654], [3.453, 1.723, 9.463], [4.794, 8.523, 14.687], [0.481, 6.482, 6.08], [0.49, 7.967, 5.294], [2.345, 2.781, 5.362], [3.814, 0.568, 5.502], [6.082, 9.29, 10.246], [1.73, 8.274, 9.241], [3.97, 3.299, 13.772], [2.765, 4.144, 6.217], [6.256, 7.944, 6.722], [7.543, 4.568, 10.397], [4.754, 8.309, 13.083], [8.501, 5.274, 7.959], [4.711, 0.886, 11.599], [6.557, 0.323, 5.384], [7.849, 10.387, 6.315], [8.121, 10.067, 13.102], [10.243, 0.376, 10.205], [1.267, 0.123, 5.19], [0.98, 2.56, 9.516], [5.297, 0.058, 7.673], [2.272, 2.344, 8.532], [1.971, 1.234, 7.403], [5.749, 4.013, 6.898], [7.004, 6.656, 6.103], [9.985, 9.397, 10.82], [10.141, 2.53, 23.173], [4.192, 6.476, 17.409], [8.254, 10.408, 16.866], [0.786, 6.01, 19.51], [9.581, 9.487, 18.835], [3.743, 4.279, 23.6], [2.301, 7.778, 22.078], [4.892, 6.027, 23.166], [0.35, 6.185, 16.213], [4.685, 4.181, 18.879], [2.27, 2.59, 18.628], [10.139, 6.029, 23.182], [6.141, 6.028, 21.581], [6.183, 0.777, 23.547], [6.412, 0.46, 16.277], [7.14, 4.356, 19.932], [8.991, 7.781, 23.608], [1.405, 7.778, 17.232], [8.995, 0.786, 23.608], [1.92, 4.38, 20.107], [8.992, 4.278, 23.603], [4.89, 9.525, 23.172], [8.989, 1.1, 18.267], [0.891, 9.523, 21.596], [10.54, 1.224, 19.565], [8.542, 4.614, 18.239], [9.475, 6.52, 18.764], [0.934, 4.281, 23.546], [7.205, 7.803, 19.85], [1.534, 5.28, 17.768], [4.871, 0.737, 19.75], [3.419, 9.526, 21.784], [7.531, 0.954, 19.851], [10.261, 2.048, 16.975], [3.154, 4.163, 17.344], [8.67, 2.531, 21.784], [0.935, 0.78, 23.546], [7.556, 7.78, 22.074], [4.836, 4.414, 16.078], [3.743, 7.778, 23.599], [10.142, 9.529, 23.183], [6.147, 2.39, 19.368], [8.669, 9.532, 21.797], [3.415, 6.028, 21.783], [3.417, 0.911, 18.254], [0.898, 2.528, 21.591], [7.717, 2.727, 17.982], [4.568, 7.516, 19.91], [0.889, 6.032, 21.594], [3.422, 2.527, 21.79], [6.184, 4.284, 23.546], [5.488, 9.209, 19.589], [3.744, 0.776, 23.602], [5.64, 5.92, 19.538], [10.051, 3.99, 19.435], [5.164, 10.005, 15.126], [2.371, 0.439, 19.976], [7.557, 0.781, 22.08], [1.677, 7.793, 19.911], [8.668, 6.031, 21.793], [6.183, 7.774, 23.542], [8.259, 8.254, 18.006], [7.554, 4.281, 22.074], [1.023, 9.644, 19.315], [4.89, 2.528, 23.179], [6.398, 9.134, 17.812], [6.144, 2.534, 21.596], [6.824, 6.027, 17.777], [0.933, 7.78, 23.556], [6.144, 9.524, 21.589], [2.305, 4.277, 22.074], [2.306, 0.777, 22.075], [1.642, 10.593, 17.392], [5.896, 7.451, 15.356], [9.6, 4.791, 16.649], [1.236, 1.471, 16.294], [0.886, 2.821, 19.734], [5.288, 1.573, 17.532], [8.984, 0.65, 13.93], [2.231, 5.129, 15.421], [1.063, 1.157, 14.576], [7.114, 3.766, 12.784], [6.993, 5.28, 15.173], [3.373, 8.145, 15.379], [10.048, 3.503, 14.27], [3.145, 7.946, 17.114], [2.938, 4.684, 13.837], [8.006, 6.992, 14.439], [5.909, 3.552, 14.323], [5.715, 5.934, 16.332], [3.745, 9.304, 18.107], [6.994, 0.359, 12.284], [9.054, 7.457, 16.26], [10.112, 6.106, 14.229], [10.202, 1.857, 13.715], [2.823, 2.312, 16.384]]}, "run_times": ["melt and quench of 2 cells with the learned potential PET-MAD, 64 runs (168 atoms): 2,061 to 5,232 s each on 4 vCPUs (AMD EPYC, Intel Xeon).", "r²SCAN relaxation, 128 runs (168 atoms): 105 to 713 s each on 16 vCPUs (AMD EPYC, Intel Xeon).", "HSE06 single point, 3 runs (168 atoms): 410 to 518 s each on 16 vCPUs (AMD EPYC)."]}